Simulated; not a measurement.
{"formula": "Gd4Al4O11", "space_group": "P1", "property": "magnetic ordering temperature, exchange couplings and magnons", "method": {"name": "r²SCAN fit to collinear orders' energies, with a classical Monte Carlo", "program": "The DFT code and UppASD 6.0.2", "known_error": "Our tests had too few crystals with such spins to give its error."}, "notes": ["These values belong to the calculated collinear order, which may well not be the real one, and another order would have others.", "The couplings are from the energies of collinear orders, with the relaxed crystal held. 101 runs were made, in cells of up to 38 atoms. The k-meshes have 24 to 48 points.", "The model leaves out anisotropy, which can hold a collinear order against a small gain.", "The Curie–Weiss temperature is much rougher than an ordering temperature, and can have the wrong sign where couplings compete.", "A coupling's neighbours are the number of such pairs that an atom of its first site has, on average.", "With the same couplings, quantum spins S would have mean-field and Curie–Weiss temperatures (S + 1)/S times as large as these classical ones.", "The model leaves out the spins' dipolar energy, which matters where they order at a few kelvin.", "An element's sites are numbered as they come in the structure.", "The remaining notes are on the crystal's structure and ground state.", "The gap in r²SCAN is typically 20 to 30% too narrow, by our tests.", "r²SCAN can choose the wrong magnetic order, or give one to a crystal that really has none."], "caution": "Some of these results are doubtful; see the notes after them.", "structure": {"cell": {"a": 5.252, "b": 5.275, "c": 7.44, "alpha": 89.93, "beta": 89.93, "gamma": 89.73}, "sites": [["Gd", "1a", 0, 0, 0], ["Gd", "1a", 0.015, 0.069, 0.5011], ["Gd", "1a", 0.4961, 0.5654, 0.504], ["Gd", "1a", 0.5143, 0.4984, 0.0021], ["Al", "1a", 0.0066, 0.5342, 0.2513], ["Al", "1a", 0.0064, 0.5327, 0.7512], ["Al", "1a", 0.5073, 0.0323, 0.7516], ["Al", "1a", 0.5073, 0.0334, 0.252], ["O", "1a", 0.0799, 0.5454, 0.0004], ["O", "1a", 0.2251, 0.8164, 0.2892], ["O", "1a", 0.2276, 0.8134, 0.7127], ["O", "1a", 0.2897, 0.3172, 0.2912], ["O", "1a", 0.4335, 0.0496, 0.0005], ["O", "1a", 0.5758, 0.0242, 0.5026], ["O", "1a", 0.7264, 0.7527, 0.7901], ["O", "1a", 0.7247, 0.7513, 0.2121], ["O", "1a", 0.7851, 0.2536, 0.7883], ["O", "1a", 0.7903, 0.2501, 0.2127], ["O", "1a", 0.9352, 0.5206, 0.5016]], "relaxed_in": "r²SCAN", "starting_structure": "a calculated one from the Open Quantum Materials Database"}, "values": {"neel_temperature_K": null, "mean_field_temperature_K": null, "curie_weiss_temperature_K": -7.3, "model_keeps_the_order": false, "magnon_bandwidth_meV": null, "mean_spins_with_what_they_induce_μB": {"Gd1": 7.0, "Gd2": 7.0, "Gd3": 7.0, "Gd4": 7.0}, "chief_couplings": [{"pair": "Gd2–Gd3", "distance_Å": 3.65, "neighbours": 2, "spins": "opposed", "J_meV": -0.97}, {"pair": "Gd2–Gd3", "distance_Å": 3.77, "neighbours": 1, "spins": "opposed", "J_meV": -0.59}, {"pair": "Gd2–Gd3", "distance_Å": 3.81, "neighbours": 1, "spins": "opposed", "J_meV": -0.23}, {"pair": "Gd1–Gd4", "distance_Å": 3.65, "neighbours": 1, "spins": "opposed", "J_meV": -0.57}, {"pair": "Gd1–Gd4", "distance_Å": 3.68, "neighbours": 1, "spins": "opposed", "J_meV": -0.57}, {"pair": "Gd1–Gd4", "distance_Å": 3.78, "neighbours": 2, "spins": "opposed", "J_meV": -0.29}, {"pair": "Gd3–Gd4", "distance_Å": 3.72, "neighbours": 1, "spins": "parallel", "J_meV": 0.75}, {"pair": "Gd3–Gd4", "distance_Å": 3.75, "neighbours": 1, "spins": "opposed", "J_meV": -0.4}, {"pair": "Gd3–Gd4", "distance_Å": 6.17, "neighbours": 1, "spins": "parallel", "J_meV": 0.07}, {"pair": "Gd3–Gd4", "distance_Å": 6.36, "neighbours": 1, "spins": "parallel", "J_meV": 0.07}, {"pair": "Gd1–Gd2", "distance_Å": 3.73, "neighbours": 1, "spins": "parallel", "J_meV": -0.37}, {"pair": "Gd1–Gd2", "distance_Å": 3.75, "neighbours": 1, "spins": "opposed", "J_meV": -0.41}, {"pair": "Gd1–Gd2", "distance_Å": 6.16, "neighbours": 1, "spins": "parallel", "J_meV": 0.08}, {"pair": "Gd1–Gd2", "distance_Å": 6.38, "neighbours": 1, "spins": "parallel", "J_meV": -0.02}, {"pair": "Gd2–Gd4", "distance_Å": 5.09, "neighbours": 1, "spins": "opposed", "J_meV": -0.51}, {"pair": "Gd2–Gd4", "distance_Å": 5.09, "neighbours": 1, "spins": "opposed", "J_meV": -0.15}, {"pair": "Gd2–Gd4", "distance_Å": 5.09, "neighbours": 1, "spins": "parallel", "J_meV": -0.01}, {"pair": "Gd2–Gd4", "distance_Å": 5.46, "neighbours": 4, "spins": "half opposed", "J_meV": 0.03}, {"pair": "Gd1–Gd3", "distance_Å": 5.1, "neighbours": 2, "spins": "half opposed", "J_meV": 0.0}, {"pair": "Gd1–Gd3", "distance_Å": 5.13, "neighbours": 1, "spins": "parallel", "J_meV": 0.09}, {"pair": "Gd1–Gd3", "distance_Å": 5.42, "neighbours": 1, "spins": "opposed", "J_meV": 0.6}, {"pair": "Gd1–Gd3", "distance_Å": 5.42, "neighbours": 1, "spins": "opposed", "J_meV": 0.07}, {"pair": "Gd1–Gd3", "distance_Å": 5.47, "neighbours": 2, "spins": "parallel", "J_meV": 0.03}, {"pair": "Gd1–Gd1", "distance_Å": 5.25, "neighbours": 2, "spins": "parallel", "J_meV": 0.08}, {"pair": "Gd1–Gd1", "distance_Å": 5.28, "neighbours": 2, "spins": "parallel", "J_meV": 0.01}, {"pair": "Gd2–Gd2", "distance_Å": 5.25, "neighbours": 2, "spins": "parallel", "J_meV": 0.12}, {"pair": "Gd2–Gd2", "distance_Å": 5.28, "neighbours": 2, "spins": "parallel", "J_meV": 0.03}, {"pair": "Gd2–Gd2", "distance_Å": 7.43, "neighbours": 2, "spins": "parallel", "J_meV": -0.02}, {"pair": "Gd3–Gd3", "distance_Å": 5.25, "neighbours": 2, "spins": "parallel", "J_meV": 0.26}, {"pair": "Gd3–Gd3", "distance_Å": 5.28, "neighbours": 2, "spins": "parallel", "J_meV": 0.06}, {"pair": "Gd4–Gd4", "distance_Å": 5.25, "neighbours": 2, "spins": "parallel", "J_meV": 0.11}, {"pair": "Gd4–Gd4", "distance_Å": 5.28, "neighbours": 2, "spins": "parallel", "J_meV": 0.03}]}, "ground_state": {"method": "r²SCAN", "program": "dft", "energy_above_hull_meV_per_atom": 76, "magnetic_order": "antiferromagnetic", "kind_of_order_is_decided_in_this_method": false}, "notes_on_the_results": {"notes": ["They are fitted to E = −Σ J e·e over pairs of unit vectors, so a positive J favours parallel spins. There are 52 couplings, out to 7.4 Å, which take in those of longer bonds. Of the couplings, 13 are too small to tell from none, and taken as none. The fit has no separate term for 8 bonds within that reach. The fit misses the energies by 0.01 meV per spin, where those energies span 3.0 meV per spin.", "All of one atom's couplings add up to: Gd1 +1.51, Gd2 +3.77, Gd3 +4.17, Gd4 +3.94 meV. In such a sum each counts as positive where it favours this order. In the model, parallel spins lie 2.6 meV per spin above this order, with the structure held.", "Cooled in UppASD, the model ends in a spiral or canted state, 0.07 meV per spin below this order. That gain is 4.1% of the cooled state's energy. In that state the Gd1–Gd2 pairs at 3.73 Å that are parallel in this order have a mean cosine of −0.02, and the Gd1–Gd3 pairs at 5.42 Å that are opposed in this order have a mean cosine of +0.26.", "In a classical Monte Carlo (UppASD) the cooled state orders at 8.3 K, against 15 K in mean field. Since that state isn't the collinear order that was calculated, neither of its temperatures is given as a value.", "The remaining notes are on the crystal's structure and ground state.", "The magnetic order is undecided, since the lowest states are too close to rank with confidence."]}, "run_times": {"this_property": ["r²SCAN single point, 101 runs (spin-polarised): from 11 s (19 atoms, 48 k-points) to 55 s (38 atoms, 30 k-points) on 16 vCPUs (AMD EPYC), summing to 45 min.", "UppASD, classical Heisenberg Monte Carlo temperature scan with the model's ground state (8 spins and 78 couplings per cell, supercells of some thousands of spins): 2.4 min on 16 vCPUs (AMD EPYC).", "Together these used 13 vCPU-hours."]}}